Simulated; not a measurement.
{"formula": "CuAg8", "space_group": "Immm", "property": "relaxed structure and formation energy", "method": {"name": "r²SCAN", "program": "dft", "known_error": "On alloys and other crystals with few anions or none in our tests, it missed measured formation enthalpies by 0.05 eV per atom and volumes by 1.5% on average. Its competing phases and elements may have used any of our builds. Put on one zero, their energies agreed within 0.13 meV per atom in nine of ten, but about one magnetic run in fifty ended in another state."}, "notes": ["A learned potential took the relaxation's first steps, and DFT finished it. No distortion of lower symmetry was looked for, except any that an order of spins or orbitals brings, so the crystal may be unstable against one.", "The hull is built from a list of measured and predicted phases of these elements, in the same method. Most of those were relaxed by a learned potential and then loosely by DFT, which in a few left the potential's cell as it was.", "In our tests the cohesive energies of 22 transition metals missed by 0.4 eV per atom on average, and a compound carries its elements' errors in proportion.", "The states at the Fermi level are averaged over about 0.1 eV.", "A label such as Ag1 counts that element's sites, in the structure's order.", "The formation energy is relative to fcc Cu and fcc Ag."], "values": {"formation_energy_eV_per_atom": 0.042, "energy_above_hull_meV_per_atom": 42, "cohesive_energy_eV_per_atom": 2.94, "band_gap_eV": 0.0, "states_at_fermi_level_per_eV_per_atom": 0.26, "unenhanced_sommerfeld_coefficient_mJ_per_K2_per_mol_of_atoms": 0.62, "density_g_per_cm3": 10.25, "volume_Å3_per_atom": 16.68, "magnetic_order": "none", "dimensions_of_bonding": 3, "is_polar": false, "nearest_neighbours_Å": {"Ag–Ag": 2.7, "Cu–Ag": 2.79}, "neighbours": {"Cu": "10 Ag (2 at 2.79 and 8 at 2.81 Å) and 2 Cu at 2.89 Å [cuboctahedron]", "Ag1": "1 Cu at 2.79 Å and 11 Ag at 2.86 to 2.97 Å [cuboctahedron]", "Ag2": "12 Ag at 2.87 to 2.97 Å [cuboctahedron]", "Ag3": "12 Ag at 2.87 to 2.96 Å [cuboctahedron]", "Ag4": "8 Ag at 2.70 to 2.93 Å and 4 Cu at 2.81 Å [cuboctahedron]"}, "lowest_mixture_of_other_formulas": [{"formula": "Ag", "share_of_atoms": 0.889}, {"formula": "Cu", "share_of_atoms": 0.111}], "energy_above_that_mixture_meV_per_atom": 42}, "structure": {"cell": {"a": 2.887, "b": 3.999, "c": 26}, "sites": [["Cu", "2a", 0, 0, 0], ["Ag", "4i", 0, 0, 0.1074], ["Ag", "4i", 0, 0, 0.2215], ["Ag", "4i", 0, 0, 0.3352], ["Ag", "4i", 0, 0, 0.448]], "relaxed_in": "r²SCAN", "before_relaxation": {"source": "a calculated one from the Open Quantum Materials Database", "space_group": "Immm", "cell": {"a": 2.912, "b": 4.083, "c": 26.307}, "sites": [["Cu", "2a", 0, 0, 0], ["Ag", "4i", 0, 0, 0.1076], ["Ag", "4i", 0, 0, 0.2217], ["Ag", "4i", 0, 0, 0.3349], ["Ag", "4i", 0, 0, 0.4478]]}}, "notes_on_the_results": {"notes": ["Another structure of this formula, one from OQMD in space group I4/mmm, lies 11 meV per atom below the crystal. That structure has a formation energy of 0.031 eV per atom and 16.6 Å³ per atom, and is listed with 9 atoms in its primitive cell. On its own mesh of k-points, that structure's gap is zero in r²SCAN.", "No lower state came from starting with parallel spins."]}, "run_times": {"relaxation_and_ground_state": ["The learned potential PET-MAD, first guess at the structure, which DFT may not use (9 atoms): 14 s on 4 vCPUs (AMD EPYC).", "r²SCAN single point, 5 runs (9 atoms): from 17 s (240 k-points, light settings) to 67 s (576 k-points) on 4 vCPUs (Intel Xeon), summing to 2.7 min.", "r²SCAN relaxation, 2 runs (9 atoms): 14 s (320 k-points, 5 steps) and 21 s (576 k-points, 4 steps) on 16 vCPUs (Intel Xeon).", "r²SCAN single point with band energies (9 atoms, 320 k-points, bands at 275 k-points): 25 s on 16 vCPUs (Intel Xeon).", "Together these used 28 vCPU-minutes."]}}